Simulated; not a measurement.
{"formula": "La2Pd2O5", "space_group": "P4_2/m", "property": "dielectric response", "method": {"name": "r²SCAN perturbation theory, at 0 K", "program": "dft"}, "notes": ["In our tests on crystals that have gaps under 1.5 eV and no Pb or Bi, the electronic permittivity was up to 40% off.", "The indices and the reflectance, at normal incidence, hold well below the gap and above the vibrations, and the polarisability is by Clausius and Mossotti's relation. A single permittivity is a mean over directions, and the single index and the reflectance follow from the mean electronic permittivity. The principal indices are listed lowest first, and the birefringence is their spread.", "Tensors have x along a and y in the plane of a and b, and a Born tensor is that of the atom at its site's listed position, with a row for each direction of the field. An element's sites are numbered in the structure's order.", "The listed frequencies are harmonic, at Γ and transverse, with each degenerate set given once. Stability away from Γ wasn't calculated.", "The remaining notes are on the crystal's structure and ground state.", "In our tests on compounds of Rh, Ir, Pd, Pt or Au with oxygen or a halogen, the gap in r²SCAN was typically 30 to 50% narrower than HSE06's, which may itself be too wide."], "caution": "Some of these results are doubtful; see the notes after them.", "values": {"static_permittivity": 17.6, "electronic_permittivity": 6.57, "ionic_permittivity": 11.0, "refractive_index": 2.56, "principal_refractive_indices": [2.414, 2.414, 2.839], "birefringence": 0.425, "reflectance_below_the_gap": 0.193, "electronic_polarisability_Å3_per_formula_unit": 19.7, "static_permittivity_tensor": [[17.4, 0, 0], [0, 17.4, 0], [0, 0, 18.0]], "electronic_permittivity_tensor": [[5.83, 0, 0], [0, 5.83, 0], [0, 0, 8.06]], "born_charges_e": [{"site": "La", "mean": 4.65, "tensor": [[5.32, 0.66, 0], [0.58, 4.31, 0], [0, 0, 4.31]]}, {"site": "Pd", "mean": 0.92, "tensor": [[0.96, 0.92, 0], [0.85, -0.02, 0], [0, 0, 1.81]]}, {"site": "O1", "mean": -3.13, "tensor": [[-3.26, -0.12, 0], [0.12, -3.26, 0], [0, 0, -2.87]]}, {"site": "O2", "mean": -2.0, "tensor": [[-1.87, 0.12, -0.23], [0.13, -1.78, -0.06], [-0.15, 0.42, -2.35]]}], "infrared_active_frequencies_cm-1": [109, 114, 134, 186, 301, 339, 347, 420, 432, 474, 527, 552], "permittivity_that_each_adds": [2.81, 1.53, 1.87, 0.3, 1.12, 1.62, 0.04, 0.07, 0.93, 0.14, 0.56, 0.06], "other_optical_frequencies_cm-1": [98, 106, 114, 145, 158, 161, 162, 171, 172, 184, 217, 239, 292, 313, 322, 374, 392, 404, 405, 477, 491, 512, 515, 522, 535, 563], "highest_polar_longitudinal_frequency_cm-1": 592}, "structure": {"cell": {"a": 6.711, "c": 5.625}, "sites": [["La", "4j", 0.1078, 0.2632, 0], ["Pd", "4j", 0.4052, 0.6898, 0], ["O", "2e", 0, 0, 0.25], ["O", "8k", 0.2018, 0.5944, 0.2423]], "relaxed_in": "r²SCAN", "starting_structure": "a measured one from the Crystallography Open Database"}, "ground_state": {"method": "r²SCAN", "program": "dft", "energy_above_hull_meV_per_atom": 0, "magnetic_order": "none"}, "notes_on_the_results": {"notes": ["The k-mesh may be coarse for the vibrations. It wasn't refined further, since a small error in their forces would change the static permittivity by under 4%.", "Of the 11.0 that the ions add to the mean permittivity, 2.81 comes from the vibration at 109 cm⁻¹ (kinetic energy 66% La and 30% Pd), 1.87 from that at 134 cm⁻¹ (71% La and 27% Pd) and 1.62 from that at 339 cm⁻¹ (95% O). The polar vibrations' mean frequency, weighted by what each adds and taken over inverse squares, is 148 cm⁻¹.", "The lowest optical vibration's kinetic energy is 77% La and 16% Pd, and the highest one's 100% O.", "The structure's symmetry forbids piezoelectricity."], "on_the_method": {"known_error": "In our tests against measurements, in r²SCAN, electronic permittivities over 5, in transition metals' compounds, were typically 16% too high (12 crystals), and static ones under 20 in those compounds were 13% off (10, mostly measured at room temperature)."}}, "run_times": {"this_property": ["r²SCAN DFPT Γ-point phonons, permittivity and Born charges with their ground state (18 atoms, 54 k-points, further k-points of its own for the field's response): 55 s on 16 vCPUs (AMD EPYC)."]}}